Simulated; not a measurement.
{"formula": "K3ErV2O8", "space_group": "P-3m1", "property": "electric field gradients and quadrupole couplings", "method": {"name": "r²SCAN", "program": "our DFT code", "known_error": "In our tests on 74 crystals, 83 quadrupole couplings of various elements lay typically 10% from the measured ones, and within 25% four times in five, though small ones can be far off."}, "notes": ["The gradients are for atoms at rest. Vzz is the tensor's principal value of largest size. A coupling is the size of eQVzz/h, for the isotope's tabulated quadrupole moment Q (Stone, IAEA, INDC(NDS)-0833, 2021). A site's number counts its element's sites in the structure's order.", "Any hyperfine field from the 4f moments of Er is left out.", "The remaining notes are on the crystal's structure and ground state.", "Er is calculated as trivalent, with its 4f electrons held in the core, so their moment and levels are left out. Its PAW file is pslibrary's, regenerated with an added f projector that was set by agreement with VASP.", "The gap in r²SCAN is usually too narrow, but the 4f levels that are left out, above all Pr's and Tb's, can really lie inside a wide gap, and make the real one narrower still."], "caution": "Some of these results are doubtful; see the notes after them.", "values": {"sites": {"K1": {"Vzz_1e21_V_per_m2": -1.43, "asymmetry": 0.0, "isotope": "39K", "quadrupole_coupling_size_MHz": 2.08, "highest_NQR_line_MHz": 1.04}, "K2": {"Vzz_1e21_V_per_m2": -0.71, "asymmetry": 0.0, "isotope": "39K", "quadrupole_coupling_size_MHz": 1.04, "highest_NQR_line_MHz": 0.521}, "Er": {"Vzz_1e21_V_per_m2": null}, "V": {"Vzz_1e21_V_per_m2": -2.77, "asymmetry": 0.0, "Vzz_axis": "along c (towards a neighbouring O)", "isotope": "51V", "quadrupole_coupling_size_MHz": 3.48, "highest_NQR_line_MHz": 0.746}, "O1": {"Vzz_1e21_V_per_m2": 0.32, "asymmetry": 0.0, "isotope": "17O", "quadrupole_coupling_size_MHz": 0.197, "highest_NQR_line_MHz": 0.059}, "O2": {"Vzz_1e21_V_per_m2": -1.9, "asymmetry": 0.87, "isotope": "17O", "quadrupole_coupling_size_MHz": 1.18, "highest_NQR_line_MHz": 0.318}}}, "structure": {"cell": {"a": 5.888, "c": 7.501}, "sites": [["K", "1a", 0, 0, 0], ["K", "2d", "1/3", "2/3", 0.3181], ["Er", "1b", 0, 0, 0.5], ["V", "2d", "1/3", "2/3", 0.759], ["O", "2d", "1/3", "2/3", 0.9782], ["O", "6i", 0.1743, 0.8257, 0.6769]], "relaxed_in": "r²SCAN", "starting_structure": "a calculated one from the Open Quantum Materials Database"}, "ground_state": {"method": "r²SCAN", "program": "our DFT code", "energy_above_hull_meV_per_atom": 0, "magnetic_order_without_4f_moments": "none"}, "notes_on_the_results": {"notes": ["In 10²¹ V/m², Vzz comes out as −5.4 (asymmetry 0.00) at Er. That isn't given as a value, since the 4f electrons are frozen as a round shell, which leaves out their own gradient.", "By Löwdin's projections, V's d orbitals hold 3.32 electrons, and dxy + dx²−y² − (dxz + dyz)/2 − dz² is −0.16, with z along the axis of Vzz. These counts move charge from anions to cations, so they compare only between sites with like neighbours, and to about 0.03 electron. A positive imbalance makes Vzz more positive, but uneven p orbitals, which aren't counted, often outweigh it.", "Where the asymmetry is near 1, Vzz's sign and axis say little."]}, "run_times": {"this_property": ["Our DFT code, r²SCAN single point with electric field gradients (14 atoms, 240 k-points): 12 s on 4 vCPUs (AMD EPYC).", "Our DFT code, r²SCAN single point (14 atoms, 240 k-points): 17 s on 4 vCPUs (AMD EPYC).", "Together these used 1.9 vCPU-minutes."]}}